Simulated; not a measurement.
{"formula": "Zr3C2S", "space_group": "P6_3/mmc", "property": "surface energy and work function", "of": {"face": "(1 0 -1 1)", "terminations": ["S (out of CS), with Zr (out of 3 Zr) at 0.66 Å, Zr at 1.28 Å, C (out of CS) at 1.45 Å, Zr at 2.18 Å, C at 2.44 Å, CS at 2.92 Å and 3 Zr at 3.64 Å beneath it as cut", "Zr, with C at 1.16 Å, S (out of CS) at 1.63 Å, 2 Zr (out of 3 Zr) at 2.33 Å, Zr at 2.91 Å, C (out of CS) at 3.08 Å and C at 3.56 Å beneath it as cut"]}, "method": {"name": "r²SCAN on a slab", "program": "dft", "known_error": "In our r²SCAN tests, work functions were 0.2 eV too low on average and up to 0.7 (37 faces of 16 crystals), and five elements' mean surface energies within 21% of measurement; compounds' are untested."}, "notes": ["The surface stress is rough: in our test on one face of a metal, it went from 0.8 to 1.9 N/m with the mesh and the thickness.", "The cut isn't flat, but goes round some atoms.", "The cut breaks 34.6 Zr–Zr (3.21 to 3.71 Å), 13.2 Zr–C (2.27 to 2.41 Å) and 8.2 Zr–S (2.70 Å) bonds per nm², for the two new faces together.", "The slab's two sides differ, so its energy and stress are their means, and any pair of numbers is in the order of the terminations.", "The slab is bare and stoichiometric. A learned potential (PET-OMat) chose its cut and starting positions, from which r²SCAN relaxed it, with its middle held. A reconstruction may have been missed, and no other thickness was tried."], "values": {"mean_surface_energy_J_per_m2": 2.11, "work_function_eV": [3.48, 3.33], "mean_tensile_surface_stress_averaged_over_directions_N_per_m": 2.3, "outer_atoms_move_out_from_slab_middle_A": [{"S": 0.05}, {"Zr": -0.27}]}, "structure": {"cell": {"a": 3.41, "c": 17.556}, "sites": [["Zr", "2a", 0, 0, 0], ["Zr", "4f", "1/3", "2/3", 0.1444], ["C", "4f", "1/3", "2/3", 0.5795], ["S", "2b", 0, 0, 0.25]], "relaxed_in": "r²SCAN", "starting_structure": "a calculated one from the Open Quantum Materials Database", "slab": {"atoms": 48, "thickness_A": 11.6, "surface_cell": {"a": 3.41, "b": 17.88, "gamma": 84.5}}}, "ground_state": {"method": "r²SCAN", "program": "dft", "energy_above_hull_meV_per_atom": 0, "magnetic_order": "none"}, "run_times": {"this_property": ["The learned potential PET-OMat, first guess at the structure, which DFT may not use (12 atoms): 8 s on 4 vCPUs (Intel Xeon).", "The learned potential PET-OMat, screening and relaxations of candidate slabs, 4 runs: from 40 s (at most 112 atoms, 1 face) to 2.6 min (at most 112 atoms, 13 faces) on 16 vCPUs (AMD EPYC), summing to 6.3 min.", "r²SCAN relaxation in a fixed cell, 3 runs (cell with vacuum): from 32 s (24 atoms, 77 k-points, 7 steps) to 2.4 min (48 atoms, 33 k-points, 6 steps) on 16 vCPUs, summing to 4.1 min.", "r²SCAN single point, 6 runs: from 32 s (24 atoms, 640 k-points) to 2.6 min (48 atoms, 64 k-points, cell with vacuum) on 16 vCPUs, summing to 5.9 min.", "Together these used 4.4 vCPU-hours.", "These runs were for 3 cuts of its faces together."]}}